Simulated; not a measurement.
{"formula": "Li2SrThF8", "space_group": "I-4", "property": "band gap", "method": {"name": "HSE06, without phonons or spin–orbit coupling, but for the values that name the coupling", "program": "dft"}, "notes": ["The change that spin–orbit coupling makes to the gap is from HSE06 made self-consistent with it."], "structure": {"cell": {"a": 5.301, "c": 11.547}, "sites": [["Li", "2a", 0, 0, 0], ["Li", "2c", 0, 0.5, 0.25], ["Sr", "2b", 0, 0, 0.5], ["Th", "2d", 0, 0.5, 0.75], ["F", "8g", 0.1416, 0.2707, 0.9132], ["F", "8g", 0.1596, 0.7767, 0.3227]], "relaxed_in": "r²SCAN", "starting_structure": "a calculated one from the Alexandria database"}, "values": {"band_gap_eV": 9.75, "gap_type": "direct", "valence_top_at": "Γ", "conduction_bottom_at": "Γ", "least_direct_gap_eV": 9.75, "band_gap_with_spin_orbit_eV": 9.58, "least_direct_gap_with_spin_orbit_eV": 9.58}, "ground_state": {"method": "r²SCAN", "program": "dft", "energy_above_hull_meV_per_atom": 16, "band_gap_eV": 7.86, "band_gap_with_spin_orbit_eV": 7.62, "magnetic_order": "none"}, "notes_on_the_results": {"on_the_method": {"known_error": "In our tests on 19 halides to which it gave over 6 eV, HSE06 was 2 eV narrower than the measured gap on average."}}, "run_times": {"this_property": ["HSE06 single point with band energies, 2 runs (12 atoms, 32 k-points): 10 s (bands at 2 k-points) and 13 s (bands at 7 k-points) on 16 vCPUs (AMD EPYC).", "HSE06+SOC single point with band energies (12 atoms, 32 k-points, bands at 2 k-points): 48 s on 16 vCPUs (AMD EPYC).", "Together these used 19 vCPU-minutes."]}}